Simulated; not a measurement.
{"formula": "Mn4AuAlC2", "space_group": "P-6m2", "property": "optical response and colour of a metal", "method": {"name": "r²SCAN", "program": "dft", "known_error": "In our tests on 21 metals, its reflectance near 633 nm missed the measured one by 4 percentage points in the median, but by 19 to 28 in copper, TiN and AuAl₂, and in an earlier test by 38 in VN."}, "notes": ["The spectrum is that of independent particles, without local fields or spin–orbit coupling. The free electrons' damping isn't calculated, but taken as 0.1 eV. The transitions between bands are smeared by 0.1 eV, and their lifetimes, which would smooth peaks and dips, are left out.", "A reflectance is a flat surface's at normal incidence, and the colour is that of its mirror reflection in daylight. They and ε are means over polarisations. The film is free-standing and has that mean ε, and the sunlight is AM1.5G. The sphere is far smaller than the wavelength, and a value for a range is a mean over photon energy.", "These are the figures of the magnetic order that is given, and can change much with that order. The plasma energy and colour can be far off if the moments are false.", "The lowest plasmon is taken as the first energy at which ε₁ rises through zero with an ε₂ under 2, or under 5 if that zero is sharp. The strongest peak of energy loss can lie far higher. Over 8 eV ε₁ often grazes zero, so the plasmon can be many eV wide, and another zero could have counted. Its energy hasn't been tested against measurement.", "The remaining notes are on the crystal's structure and ground state.", "r²SCAN can give a metal moments that are too large, or that the real one lacks, and can choose the wrong order."], "values": {"unscreened_plasma_energy_of_free_electrons_eV": 1.55, "least_unscreened_plasma_energy_over_polarisations_eV": 1.48, "polarisation_of_plasmon_and_onset": "along c", "lowest_plasmon_eV": 12.35, "interband_onset_eV": null, "reflectance_percent": {"450 nm": 49, "550 nm": 51, "633 nm": 57, "650 nm": 58}, "permittivity_at_633_nm": {"ε1": -0.48, "ε2": 25}, "interband_ε2": {"0.5 eV": 59, "0.75 eV": 68, "1 eV": 43, "1.25 eV": 32, "1.5 eV": 27, "2 eV": 24, "3 eV": 14, "5 eV": 11}, "plasmonic_quality_−ε1/ε2_at_633_nm": 0.02, "colour_CIELAB": {"L*": 77, "a*": 2, "b*": 4, "C*": 4}, "sunlight_absorbed_by_an_opaque_piece_percent": 43, "daylight_through_a_10_nm_film_percent": 23, "width_of_hyperbolic_range_eV": 0.0, "absorption_of_a_small_sphere_in_water_um2_per_um3": {"400 to 700 nm": 14, "700 to 1350 nm": 4.4}, "mean_interband_ε2_from_800_to_2500_nm": 47}, "structure": {"cell": {"a": 2.907, "c": 12.906}, "sites": [["Mn", "2g", 0, 0, 0.3376], ["Mn", "2h", "1/3", "2/3", 0.1723], ["Au", "1a", 0, 0, 0], ["Al", "1d", "1/3", "2/3", 0.5], ["C", "2i", "2/3", "1/3", 0.2549]], "relaxed_in": "r²SCAN", "starting_structure": "a calculated one from the Open Quantum Materials Database"}, "ground_state": {"method": "r²SCAN", "program": "dft", "energy_above_hull_meV_per_atom": 76, "magnetic_order": "antiferromagnetic"}, "notes_on_the_results": {"notes": ["The free electrons' plasma energy is 1.55 eV (1.5 across c and 1.7 along c). The plasmon is given for light polarised along c, where the crystal conducts best. That polarisation's ε₁ first rises through zero at 0.13 eV, but with an ε₂ of 99 that is too damped to count as a plasmon. The lowest zero that is sharp, or has little loss, is the plasmon at 12.35 eV.", "Up to 8 eV, the mean ε₂ of the transitions between bands has a local peak of 69 at 0.7 eV. For light polarised along c, the ε₂ of the transitions between bands is already over 1 at 0.3 eV, the lowest energy that is looked at, so no onset is given. A clear window, in which it stays under 1 just above the plasmon, is looked for only where the plasmon lies under 5 eV.", "At 633 nm, by axis, ε is 0.51 + 30i across c and −2.4 + 16i along c. Depending on the polarisation, it reflects 60% across c and 53% along c, a contrast of 7 points.", "The absorption of a small sphere of it in water has no strong, clear peak between 0.5 and 5 eV, but rises to 47 μm² per μm³ by 5 eV. The sphere's plasmon needs ε₁ near −3.5 and a small ε₂.", "From 2.06 eV to 2.83 eV, ε₁ is negative for one polarisation and positive for another, and that is the widest of several such stretches. But to count as hyperbolic it has to be larger in size than ε₂ in both, and no such range is 0.05 eV wide. Within that stretch it comes nearest at 2.56 eV, where ε is −2.4 + 18i across c and 6.5 + 14i along c."]}, "run_times": {"this_property": ["r²SCAN single point with independent-particle optics (8 atoms, 1,156 k-points, 98 bands, k·p interpolation between the k-points, spin-polarised): 65 s on 16 vCPUs (AMD EPYC)."]}}